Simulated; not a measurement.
{"formula": "FeRh2Se4", "space_group": "C2/m", "property": "electronic permittivity and Born charges", "method": {"name": "HSE06 perturbation theory, with the ions held, on the structure from r²SCAN, in its magnetic order", "program": "dft", "known_error": "In our tests of HSE06 on 15 magnetic insulators, beside four in which it gave no value or didn't finish, the electronic permittivity was typically 6% from the measured one, and no crystal's mean error was much over 10%, except in two compounds of Eu, whose values were 20 and 51% too high."}, "notes": ["The structure's stability wasn't tested in HSE06.", "The remaining notes are on the crystal's structure and ground state.", "A non-collinear magnetic order, of which none was calculated, may be lower.", "r²SCAN's large moments can open a gap in a chalcogenide or pnictide of Fe, Co or Ni that is really a metal, as FeSe is, though a real gap may also be over twice as wide.", "r²SCAN can choose the wrong magnetic order, or give one to a crystal that really has none."], "caution": "Some of these results are doubtful; see the notes after them.", "structure": {"cell": {"a": 12.927, "b": 3.718, "c": 6.471, "beta": 120.75}, "sites": [["Fe", "2a", 0, 0, 0], ["Rh", "4i", 0.2559, 0, 0.2649], ["Se", "4i", 0.1328, 0, 0.4598], ["Se", "4i", 0.3676, 0, 0.0354]], "relaxed_in": "r²SCAN", "starting_structure": "a calculated one from the Materials Project"}, "values": {"electronic_permittivity": null, "refractive_index": null, "principal_refractive_indices": null, "birefringence": null, "reflectance_below_the_gap": null, "electronic_polarisability_Å3_per_formula_unit": null, "electronic_permittivity_tensor": null, "born_charges_e": null}, "ground_state": {"method": "r²SCAN", "program": "dft", "energy_above_hull_meV_per_atom": 41, "magnetic_order": "antiferromagnetic"}, "notes_on_the_results": {"notes": ["The numbers that follow are only as calculated, and are too unsure to count as results. The response to a field didn't converge with the k-points of our usual mesh, nor with those of a finer one.", "Electronic permittivity ε∞, with the ions held: 20.06 along b, and from 14.34 to 18.12 in the plane of a and c, with a mean of 17.51. Well below the gap and above the vibrations, the mean gives a refractive index of 4.184, and the birefringence is 0.692.", "Born charges in e, as means over directions: Fe +2.45 (principal values +1.05, +2.47 and +3.83), Rh +1.64 (principal values +0.11, +2.41 and +2.41), Se1 −0.75 (principal values −1.23, −0.60 and −0.42), Se2 −2.12 (principal values −3.22, −1.81 and −1.31).", "Where the gap without exact exchange is narrow or closed, as it is here, HSE06's electronic permittivity can be far off."]}, "run_times": {"this_property": ["HSE06 single point (14 atoms, 30 k-points, spin-polarised): 40 s on 16 vCPUs (AMD EPYC).", "HSE06 DFPT permittivity and Born charges with their ground state, 2 runs (14 atoms, spin-polarised): 48 min (30 k-points) and 6.5 h (150 k-points) on 32 vCPUs.", "PBEsol+U single point, 4 runs (14 atoms, spin-polarised): from 7 s (24 k-points, light settings) to 33 s (36 k-points) on 4 vCPUs (AMD EPYC), summing to 59 s.", "PBEsol+U single point (14 atoms, 336 k-points, spin-polarised): 23 s on 16 vCPUs (AMD EPYC).", "PBEsol+U search for the lowest filling of the orbitals, 2 runs (14 atoms, 12 k-points, spin-polarised, light settings): 10 s to 2.3 min each on 4 vCPUs (AMD EPYC).", "PBEsol+U single point with band energies, 4 runs (14 atoms, 336 k-points, spin-polarised): from 16 s (bands at 14 k-points) to 45 s (bands at 234 k-points) on 16 vCPUs (AMD EPYC), summing to 2.1 min.", "Together these used 235 vCPU-hours."]}}